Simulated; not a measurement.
{"formula": "Y4AuN3", "space_group": "P6_3/mmc", "property": "band gap", "method": {"name": "HSE06, without phonons or spin–orbit coupling", "program": "dft", "known_error": "In our tests HSE06 left no gap in two magnets that are measured to have one of about 1 eV or more."}, "notes": ["The calculation keeps the crystal's symmetry, so it could miss a gap that needs orbitals or charges to order, or atoms to pair.", "The remaining notes are on the crystal's structure and ground state.", "r²SCAN can give a metal moments that are too large, or that the real one lacks, and can choose the wrong order."], "caution": "The crystal's structure or ground state is in some doubt; see the notes after the results.", "structure": {"cell": {"a": 3.503, "c": 25.582}, "sites": [["Y", "4e", 0, 0, 0.1621], ["Y", "4f", "1/3", "2/3", 0.0538], ["Au", "2c", "1/3", "2/3", 0.25], ["N", "2a", 0, 0, 0], ["N", "4f", "1/3", "2/3", 0.6117]], "relaxed_in": "r²SCAN", "starting_structure": "a calculated one from the Open Quantum Materials Database"}, "values": {"band_gap_eV": 0.0, "sizes_of_the_largest_moments_within_atomic_spheres_μB": {"Au": 0.11}}, "ground_state": {"method": "r²SCAN", "program": "dft", "energy_above_hull_meV_per_atom": 107, "band_gap_eV": 0.0, "band_gap_with_spin_orbit_eV": 0.0, "magnetic_order": "ferromagnetic", "kind_of_order_is_decided_in_this_method": false}, "notes_on_the_results": {"notes": ["Neither spin has a gap at the Fermi level in HSE06.", "The remaining notes are on the crystal's structure and ground state.", "The magnetic order is undecided, since a rougher run with opposed spins, which are slight within the atomic spheres, ended near or below parallel spins and wasn't followed up."]}, "run_times": {"this_property": ["HSE06 single point with band energies (16 atoms, 128 k-points, bands at 8 k-points, spin-polarised): 1.9 min on 16 vCPUs (Intel Xeon)."]}}